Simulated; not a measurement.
{"formula": "Ac4AgO7", "space_group": "C2/m", "property": "orbital make-up of the electronic states", "method": {"name": "r²SCAN, with Löwdin's projections of the states", "program": "our DFT code", "known_error": "In our tests on 61 crystals, our DFT code and VASP agreed within 0.05 eV on a centre and 1 point on a share nine times in ten, but another choice of orbitals often changes a share by 10 to 60% of itself, and typically moves a centre by 0.1 eV, or by 0.3 for an early metal's d and 0.7 for a metal's p."}, "notes": ["Our DFT code projects the states on free atoms' orbitals, made orthogonal by Löwdin's method, and our own script averages over energy, so counts and shares are approximate.", "A shell's centre is the mean energy of the middle 80% of its filled states, over all its element's atoms, and its marks are the means around their 10% and 90% points. Its count includes its share of the bonds, so a formally empty shell has one too.", "What a shell has below the lowest energy that is counted, as in the 2s bands of N, O and F, is left out, so its count can be short.", "Energies are from the Fermi level, and states are counted down to −12 eV. A shell may have gaps between its marks, so its centre is a mean and needn't be a level. Weight in a distant band can pull a mark far out, and the centre too.", "Densities of states are of both spins, and are converged to about 5%, except beside narrow peaks and in dips. Those at the Fermi level are averaged over about 0.1 eV, so beside a steep edge they take in its tail.", "The rest of the states lies in shells that aren't named, such as most elements' outer s, or in no orbital, as between the atoms. Most metals' empty p shells aren't projected on, so their neighbours' counts and shares take in part of that weight.", "The d shell of Ac is wide enough to take in part of the neighbours' states, so its weight in the filled states and at the Fermi level can be too high.", "The f shell of Ac is empty in the free atom, so its count is mixed in from other states, and its weight in the filled states and at the Fermi level depends much on the projection.", "The values leave out spin–orbit coupling."], "caution": "The crystal's structure or ground state is in some doubt; see the notes after the results.", "values": {"filled_shells": {"Ag 4d": {"electrons_per_atom": 9.4, "centre_eV": -4.74, "lower_mark_eV": -5.9, "upper_mark_eV": -2.2}, "Ac 6d": {"electrons_per_atom": 1.1, "centre_eV": -3.03, "lower_mark_eV": -4.4, "upper_mark_eV": -2.0}, "Ac 5f": {"electrons_per_atom": 0.4, "centre_eV": -2.44, "lower_mark_eV": -3.9, "upper_mark_eV": -1.6}, "O 2p": {"electrons_per_atom": 4.7, "centre_eV": -2.58, "lower_mark_eV": -4.4, "upper_mark_eV": -1.6}}, "states_at_the_fermi_level_per_eV_per_atom": 0.052, "mean_states_per_eV_per_atom_in_ranges_from_the_fermi_level": {"−1.5 to 0 eV": 0.13, "−0.3 to 0 eV": 0.049, "0 to 0.3 eV": 0.057, "0 to 1.5 eV": 0.056}, "shares_at_the_fermi_level_percent": {"O 2p": 57, "Ag 4d": 34, "Ac 6d": 2, "Ac 5f": 1, "the rest": 6}, "states_at_the_fermi_level_per_eV_per_atom_of_its_element": {"Ag 4d": 0.21, "Ac 6d": 0.004, "Ac 5f": 0.002, "O 2p": 0.051}}, "structure": {"cell": {"a": 13.859, "b": 4.275, "c": 9.642, "beta": 133.31}, "sites": [["Ag", "2a", 0, 0, 0], ["Ac", "4i", 0.2521, 0, 0.844], ["Ac", "4i", 0.417, 0, 0.6159], ["O", "2b", 0, 0.5, 0], ["O", "4i", 0.0876, 0, 0.8873], ["O", "4i", 0.2036, 0, 0.5537], ["O", "4i", 0.3653, 0, 0.304]], "relaxed_in": "r²SCAN", "starting_structure": "a calculated one from the Alexandria database"}, "ground_state": {"method": "r²SCAN", "program": "our DFT code", "energy_above_hull_meV_per_atom": 7, "magnetic_order": "none"}, "notes_on_the_results": {"notes": ["Within 1.5 eV of the Fermi level the density of states, per eV and atom and averaged over about 0.1 eV, is highest (1.21) at the lower end of that range. Within 1.5 eV of the Fermi level it is lowest (0.000) at the upper end of that range.", "The remaining notes are on the crystal's structure and ground state.", "The ground state's Fermi level lies about 0.8 eV below a gap of about 1.6 eV, with 1 hole between them for every 12 atoms.", "By the formula's charges, there are holes on its Ag or its anions, which r²SCAN may spread too far. So the real crystal may have moments or a gap, as most other salts with such holes do in our calculations."]}, "run_times": {"this_property": ["Our DFT code, r²SCAN single point with density of states (12 atoms, 9×9×9 k-mesh, 17×17×17 k-mesh for the density of states): 3.3 min on 16 vCPUs (Intel Xeon)."]}}